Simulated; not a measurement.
{"series": "dissociative adsorption, as the face changes (reaction: SiH₃CH₃(g) → SiH₂CH₃* + H*; crystal: Ge; cover of the other sites: H)", "what_changes": "the face", "about": "These values are gathered from the members' own records, and the series may have further members that aren't given here. A pair of members is compared in the methods that have both. The methods disagree on it if two put it in opposite orders, each by more than any stated margin, and it's otherwise too close to tell if one is within that margin. Signs are counted likewise. A percentage is null where the mean size is within the margin. Agreement between methods doesn't show that they're right.", "quantities": [{"quantity": "the barrier from the lowest earlier minimum on the surface to the saddle, in eV", "methods_and_checks": ["Plane-wave PAW DFT on slabs in the DFT code, with no zero-point terms. A learned potential proposed the structures, r²SCAN+rVV10 converged them, and any other method is a single point on those. This sort of step missed our check against measurements. Against 3 measured activation energies of hydrides' and HCl's sticking on Si(001) and Ge(001), with zero-point terms added and the lowest of our mechanisms for each, r²SCAN+rVV10 was off by 0.33 eV on average (98% of their mean size), and too low in each. On the same structures the error was 0.26 eV (77%) in HSE06-D3(BJ), 0.21 eV (62%) in rev-vdW-DF2, 0.19 eV (57%) in RPBE. An apparent activation energy of sticking is only a rough measure of the saddle's energy from the gas. RPBE has no dispersion term, so can put a state that dispersion binds, as it does a large adsorbed molecule, far too high. The methods' agreement is therefore also counted without it. A value “on a cluster” is a hybrid's on the slab, corrected to the named method on a cluster that is cut from it, and so isn't independent of that hybrid's."], "members": [{"member": "(001)-2×1, at the two atoms of one dimer (bare Ge and bare Ge)", "r²SCAN+rVV10": 0.57, "HSE06-D3(BJ)": 0.65, "rev-vdW-DF2": 0.72, "RPBE": 0.57, "ωB97M-V on a cluster": 0.8}, {"member": "(110), at two bonded surface atoms (bare Ge and bare Ge)", "r²SCAN+rVV10": 0.72, "CCSD(T) on a cluster": 0.87, "HSE06-D3(BJ)": 0.79, "rev-vdW-DF2": 0.86, "RPBE": 0.85, "ωB97M-V on a cluster": 0.9}], "agreement": {"margin": 0.03, "all methods but RPBE and ωB97M-V on a cluster and CCSD(T) on a cluster": {"on_each_member's_sign": {"agree": 2, "disagree": 0}, "on_each_pair's_order": {"agree": 1, "disagree": 0}}, "all methods": {"on_each_member's_sign": {"agree": 2, "disagree": 0}, "on_each_pair's_order": {"agree": 1, "disagree": 0}}, "HSE06-D3(BJ) against r²SCAN+rVV10": {"on_each_member's_sign": {"agree": 2, "disagree": 0}, "on_each_pair's_order": {"agree": 1, "disagree": 0}, "mean_difference": 0.075, "mean_absolute_difference_as_percent_of_the_mean_size": 11.6, "mean_absolute_difference_in_changes_between_members_as_percent_of_their_mean_size": 6.7}, "rev-vdW-DF2 against r²SCAN+rVV10": {"on_each_member's_sign": {"agree": 2, "disagree": 0}, "on_each_pair's_order": {"agree": 1, "disagree": 0}, "mean_difference": 0.145, "mean_absolute_difference_as_percent_of_the_mean_size": 22.5, "mean_absolute_difference_in_changes_between_members_as_percent_of_their_mean_size": 6.7}, "RPBE against r²SCAN+rVV10": {"on_each_member's_sign": {"agree": 2, "disagree": 0}, "on_each_pair's_order": {"agree": 1, "disagree": 0}, "mean_difference": 0.065, "mean_absolute_difference_as_percent_of_the_mean_size": 10.1, "mean_absolute_difference_in_changes_between_members_as_percent_of_their_mean_size": 86.7}, "ωB97M-V on a cluster against r²SCAN+rVV10": {"on_each_member's_sign": {"agree": 2, "disagree": 0}, "on_each_pair's_order": {"agree": 1, "disagree": 0}, "mean_difference": 0.205, "mean_absolute_difference_as_percent_of_the_mean_size": 31.8, "mean_absolute_difference_in_changes_between_members_as_percent_of_their_mean_size": 33.3}}}, {"quantity": "the largest rise on the whole way from the reactants to the products, any desorption included, in eV", "methods_and_checks": ["Plane-wave PAW DFT on slabs in the DFT code, with no zero-point terms. A learned potential proposed the structures, r²SCAN+rVV10 converged them, and any other method is a single point on those. This sort of step missed our check against measurements. Against 3 measured activation energies of hydrides' and HCl's sticking on Si(001) and Ge(001), with zero-point terms added and the lowest of our mechanisms for each, r²SCAN+rVV10 was off by 0.33 eV on average (98% of their mean size), and too low in each. On the same structures the error was 0.26 eV (77%) in HSE06-D3(BJ), 0.21 eV (62%) in rev-vdW-DF2, 0.19 eV (57%) in RPBE. An apparent activation energy of sticking is only a rough measure of the saddle's energy from the gas. RPBE has no dispersion term, so can put a state that dispersion binds, as it does a large adsorbed molecule, far too high. The methods' agreement is therefore also counted without it. A value “on a cluster” is a hybrid's on the slab, corrected to the named method on a cluster that is cut from it, and so isn't independent of that hybrid's."], "members": [{"member": "(001)-2×1, at the two atoms of one dimer (bare Ge and bare Ge)", "r²SCAN+rVV10": 0.57, "HSE06-D3(BJ)": 0.65, "rev-vdW-DF2": 0.72, "RPBE": 0.74, "ωB97M-V on a cluster": 0.8}, {"member": "(110), at two bonded surface atoms (bare Ge and bare Ge)", "r²SCAN+rVV10": 0.72, "CCSD(T) on a cluster": 0.87, "HSE06-D3(BJ)": 0.79, "rev-vdW-DF2": 0.86, "RPBE": 1.03, "ωB97M-V on a cluster": 0.9}], "agreement": {"margin": 0.03, "all methods but RPBE and ωB97M-V on a cluster and CCSD(T) on a cluster": {"on_each_member's_sign": {"agree": 2, "disagree": 0}, "on_each_pair's_order": {"agree": 1, "disagree": 0}}, "all methods": {"on_each_member's_sign": {"agree": 2, "disagree": 0}, "on_each_pair's_order": {"agree": 1, "disagree": 0}}, "HSE06-D3(BJ) against r²SCAN+rVV10": {"on_each_member's_sign": {"agree": 2, "disagree": 0}, "on_each_pair's_order": {"agree": 1, "disagree": 0}, "mean_difference": 0.075, "mean_absolute_difference_as_percent_of_the_mean_size": 11.6, "mean_absolute_difference_in_changes_between_members_as_percent_of_their_mean_size": 6.7}, "rev-vdW-DF2 against r²SCAN+rVV10": {"on_each_member's_sign": {"agree": 2, "disagree": 0}, "on_each_pair's_order": {"agree": 1, "disagree": 0}, "mean_difference": 0.145, "mean_absolute_difference_as_percent_of_the_mean_size": 22.5, "mean_absolute_difference_in_changes_between_members_as_percent_of_their_mean_size": 6.7}, "RPBE against r²SCAN+rVV10": {"on_each_member's_sign": {"agree": 2, "disagree": 0}, "on_each_pair's_order": {"agree": 1, "disagree": 0}, "mean_difference": 0.24, "mean_absolute_difference_as_percent_of_the_mean_size": 37.2, "mean_absolute_difference_in_changes_between_members_as_percent_of_their_mean_size": 93.3}, "ωB97M-V on a cluster against r²SCAN+rVV10": {"on_each_member's_sign": {"agree": 2, "disagree": 0}, "on_each_pair's_order": {"agree": 1, "disagree": 0}, "mean_difference": 0.205, "mean_absolute_difference_as_percent_of_the_mean_size": 31.8, "mean_absolute_difference_in_changes_between_members_as_percent_of_their_mean_size": 33.3}}}, {"quantity": "the saddle's energy from the gas, in eV", "methods_and_checks": ["Plane-wave PAW DFT on slabs in the DFT code, with no zero-point terms. A learned potential proposed the structures, r²SCAN+rVV10 converged them, and any other method is a single point on those. This sort of step missed our check against measurements. Against 3 measured activation energies of hydrides' and HCl's sticking on Si(001) and Ge(001), with zero-point terms added and the lowest of our mechanisms for each, r²SCAN+rVV10 was off by 0.33 eV on average (98% of their mean size), and too low in each. On the same structures the error was 0.26 eV (77%) in HSE06-D3(BJ), 0.21 eV (62%) in rev-vdW-DF2, 0.19 eV (57%) in RPBE. An apparent activation energy of sticking is only a rough measure of the saddle's energy from the gas. RPBE has no dispersion term, so can put a state that dispersion binds, as it does a large adsorbed molecule, far too high. The methods' agreement is therefore also counted without it. A value “on a cluster” is a hybrid's on the slab, corrected to the named method on a cluster that is cut from it, and so isn't independent of that hybrid's."], "members": [{"member": "(001)-2×1, at the two atoms of one dimer (bare Ge and bare Ge)", "r²SCAN+rVV10": 0.08, "HSE06-D3(BJ)": 0.04, "rev-vdW-DF2": 0.28, "RPBE": 0.74, "ωB97M-V on a cluster": 0.23}, {"member": "(110), at two bonded surface atoms (bare Ge and bare Ge)", "r²SCAN+rVV10": 0.31, "CCSD(T) on a cluster": 0.43, "HSE06-D3(BJ)": 0.24, "rev-vdW-DF2": 0.51, "RPBE": 1.03, "ωB97M-V on a cluster": 0.41}], "agreement": {"margin": 0.03, "all methods but RPBE and ωB97M-V on a cluster and CCSD(T) on a cluster": {"on_each_member's_sign": {"agree": 2, "disagree": 0}, "on_each_pair's_order": {"agree": 1, "disagree": 0}}, "all methods": {"on_each_member's_sign": {"agree": 2, "disagree": 0}, "on_each_pair's_order": {"agree": 1, "disagree": 0}}, "HSE06-D3(BJ) against r²SCAN+rVV10": {"on_each_member's_sign": {"agree": 2, "disagree": 0}, "on_each_pair's_order": {"agree": 1, "disagree": 0}, "mean_difference": -0.055, "mean_absolute_difference_as_percent_of_the_mean_size": 28.2, "mean_absolute_difference_in_changes_between_members_as_percent_of_their_mean_size": 13.0}, "rev-vdW-DF2 against r²SCAN+rVV10": {"on_each_member's_sign": {"agree": 2, "disagree": 0}, "on_each_pair's_order": {"agree": 1, "disagree": 0}, "mean_difference": 0.2, "mean_absolute_difference_as_percent_of_the_mean_size": 102.6, "mean_absolute_difference_in_changes_between_members_as_percent_of_their_mean_size": 0.0}, "RPBE against r²SCAN+rVV10": {"on_each_member's_sign": {"agree": 2, "disagree": 0}, "on_each_pair's_order": {"agree": 1, "disagree": 0}, "mean_difference": 0.69, "mean_absolute_difference_as_percent_of_the_mean_size": 353.8, "mean_absolute_difference_in_changes_between_members_as_percent_of_their_mean_size": 26.1}, "ωB97M-V on a cluster against r²SCAN+rVV10": {"on_each_member's_sign": {"agree": 2, "disagree": 0}, "on_each_pair's_order": {"agree": 1, "disagree": 0}, "mean_difference": 0.125, "mean_absolute_difference_as_percent_of_the_mean_size": 64.1, "mean_absolute_difference_in_changes_between_members_as_percent_of_their_mean_size": 21.7}}}, {"quantity": "the adsorption energy, in eV", "methods_and_checks": ["Plane-wave PAW DFT on slabs in the DFT code, with no zero-point terms. A learned potential proposed the structures, r²SCAN+rVV10 converged them, and any other method is a single point on those. This sort of step missed our check against measurements. Against 3 measured activation energies of hydrides' and HCl's sticking on Si(001) and Ge(001), with zero-point terms added and the lowest of our mechanisms for each, r²SCAN+rVV10 was off by 0.33 eV on average (98% of their mean size), and too low in each. On the same structures the error was 0.26 eV (77%) in HSE06-D3(BJ), 0.21 eV (62%) in rev-vdW-DF2, 0.19 eV (57%) in RPBE. An apparent activation energy of sticking is only a rough measure of the saddle's energy from the gas. RPBE has no dispersion term, so can put a state that dispersion binds, as it does a large adsorbed molecule, far too high. The methods' agreement is therefore also counted without it. A value “on a cluster” is a hybrid's on the slab, corrected to the named method on a cluster that is cut from it, and so isn't independent of that hybrid's."], "members": [{"member": "(001)-2×1, at the two atoms of one dimer (bare Ge and bare Ge)", "r²SCAN+rVV10": -0.49, "HSE06-D3(BJ)": -0.6, "rev-vdW-DF2": -0.44, "RPBE": 0.17, "ωB97M-V on a cluster": -0.57}, {"member": "(110), at two bonded surface atoms (bare Ge and bare Ge)", "r²SCAN+rVV10": -0.41, "CCSD(T) on a cluster": -0.44, "HSE06-D3(BJ)": -0.55, "rev-vdW-DF2": -0.35, "RPBE": 0.18, "ωB97M-V on a cluster": -0.49}], "agreement": {"margin": 0.03, "all methods but RPBE and ωB97M-V on a cluster and CCSD(T) on a cluster": {"on_each_member's_sign": {"agree": 2, "disagree": 0}, "on_each_pair's_order": {"agree": 1, "disagree": 0}}, "all methods": {"on_each_member's_sign": {"agree": 0, "disagree": 2}, "on_each_pair's_order": {"agree": 0, "disagree": 0, "too_close_to_tell": 1}}, "HSE06-D3(BJ) against r²SCAN+rVV10": {"on_each_member's_sign": {"agree": 2, "disagree": 0}, "on_each_pair's_order": {"agree": 1, "disagree": 0}, "mean_difference": -0.125, "mean_absolute_difference_as_percent_of_the_mean_size": 27.8, "mean_absolute_difference_in_changes_between_members_as_percent_of_their_mean_size": 37.5}, "rev-vdW-DF2 against r²SCAN+rVV10": {"on_each_member's_sign": {"agree": 2, "disagree": 0}, "on_each_pair's_order": {"agree": 1, "disagree": 0}, "mean_difference": 0.055, "mean_absolute_difference_as_percent_of_the_mean_size": 12.2, "mean_absolute_difference_in_changes_between_members_as_percent_of_their_mean_size": 12.5}, "RPBE against r²SCAN+rVV10": {"on_each_member's_sign": {"agree": 0, "disagree": 2}, "on_each_pair's_order": {"agree": 0, "disagree": 0, "too_close_to_tell": 1}, "mean_difference": 0.625, "mean_absolute_difference_as_percent_of_the_mean_size": 138.9, "mean_absolute_difference_in_changes_between_members_as_percent_of_their_mean_size": 87.5}, "ωB97M-V on a cluster against r²SCAN+rVV10": {"on_each_member's_sign": {"agree": 2, "disagree": 0}, "on_each_pair's_order": {"agree": 1, "disagree": 0}, "mean_difference": -0.08, "mean_absolute_difference_as_percent_of_the_mean_size": 17.8, "mean_absolute_difference_in_changes_between_members_as_percent_of_their_mean_size": 0.0}}}, {"quantity": "the reaction energy, in eV", "methods_and_checks": ["Plane-wave PAW DFT on slabs in the DFT code, with no zero-point terms. A learned potential proposed the structures, r²SCAN+rVV10 converged them, and any other method is a single point on those. This sort of step missed our check against measurements. Against 3 measured activation energies of hydrides' and HCl's sticking on Si(001) and Ge(001), with zero-point terms added and the lowest of our mechanisms for each, r²SCAN+rVV10 was off by 0.33 eV on average (98% of their mean size), and too low in each. On the same structures the error was 0.26 eV (77%) in HSE06-D3(BJ), 0.21 eV (62%) in rev-vdW-DF2, 0.19 eV (57%) in RPBE. An apparent activation energy of sticking is only a rough measure of the saddle's energy from the gas. RPBE has no dispersion term, so can put a state that dispersion binds, as it does a large adsorbed molecule, far too high. The methods' agreement is therefore also counted without it. A value “on a cluster” is a hybrid's on the slab, corrected to the named method on a cluster that is cut from it, and so isn't independent of that hybrid's."], "members": [{"member": "(001)-2×1, at the two atoms of one dimer (bare Ge and bare Ge)", "r²SCAN+rVV10": -1.74, "HSE06-D3(BJ)": -1.85, "rev-vdW-DF2": -1.35, "RPBE": -0.93, "ωB97M-V on a cluster": -1.82}, {"member": "(110), at two bonded surface atoms (bare Ge and bare Ge)", "r²SCAN+rVV10": -1.67, "CCSD(T) on a cluster": -1.78, "HSE06-D3(BJ)": -1.82, "rev-vdW-DF2": -1.25, "RPBE": -0.73, "ωB97M-V on a cluster": -1.76}], "agreement": {"margin": 0.03, "all methods but RPBE and ωB97M-V on a cluster and CCSD(T) on a cluster": {"on_each_member's_sign": {"agree": 2, "disagree": 0}, "on_each_pair's_order": {"agree": 0, "disagree": 0, "too_close_to_tell": 1}}, "all methods": {"on_each_member's_sign": {"agree": 2, "disagree": 0}, "on_each_pair's_order": {"agree": 0, "disagree": 0, "too_close_to_tell": 1}}, "HSE06-D3(BJ) against r²SCAN+rVV10": {"on_each_member's_sign": {"agree": 2, "disagree": 0}, "on_each_pair's_order": {"agree": 0, "disagree": 0, "too_close_to_tell": 1}, "mean_difference": -0.13, "mean_absolute_difference_as_percent_of_the_mean_size": 7.6, "mean_absolute_difference_in_changes_between_members_as_percent_of_their_mean_size": 57.1}, "rev-vdW-DF2 against r²SCAN+rVV10": {"on_each_member's_sign": {"agree": 2, "disagree": 0}, "on_each_pair's_order": {"agree": 1, "disagree": 0}, "mean_difference": 0.405, "mean_absolute_difference_as_percent_of_the_mean_size": 23.8, "mean_absolute_difference_in_changes_between_members_as_percent_of_their_mean_size": 42.9}, "RPBE against r²SCAN+rVV10": {"on_each_member's_sign": {"agree": 2, "disagree": 0}, "on_each_pair's_order": {"agree": 1, "disagree": 0}, "mean_difference": 0.875, "mean_absolute_difference_as_percent_of_the_mean_size": 51.3, "mean_absolute_difference_in_changes_between_members_as_percent_of_their_mean_size": 185.7}, "ωB97M-V on a cluster against r²SCAN+rVV10": {"on_each_member's_sign": {"agree": 2, "disagree": 0}, "on_each_pair's_order": {"agree": 1, "disagree": 0}, "mean_difference": -0.085, "mean_absolute_difference_as_percent_of_the_mean_size": 5.0, "mean_absolute_difference_in_changes_between_members_as_percent_of_their_mean_size": 14.3}}}]}